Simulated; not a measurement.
{"title": "Infrared bands of the groups that end α-quartz SiO₂(10-10) with 7.6 vicinal silanols per nm²", "sort": "a face's ending", "surface": "α-quartz SiO₂(10-10) with 7.6 vicinal silanols per nm²", "series": [{"series": "faces that are ended with OH", "what_changes": "the surface", "here": "α-quartz SiO₂(10-10) with 7.6 vicinal silanols per nm²"}], "method": {"structures": "The slab was cut from the bulk crystal, with six planes of Si. Its lowest layers are held at the bulk's places, and their cut bonds are capped with OH. Its top was annealed with the learned potential PET-MAD-S 1.6, and r²SCAN+rVV10 then chose among several forms. r²SCAN+rVV10 in our DFT code relaxed the slab. The periodic cell is 11.12 by 11.80 Å at 85°, with about 10 Å of vacuum along z. For this record each method relaxed all but the 50 held atoms again, in that same cell, by our quasi-Newton optimiser on VASP's forces, to 0.015 eV/Å unless a doubt says otherwise.", "dft": "Plane-wave PAW DFT in VASP 6.6.1, with a cutoff of 520 eV, the Γ point alone, Gaussian smearing of 0.01 eV, a dipole correction, and no spin unless a note says so. A value is r²SCAN+rVV10's unless it names another method.", "vibrations": "Each method's force constants are from central differences of its forces, at ±0.03 Å, or ±0.015 Å for an H on C, N, O, F or another H. Only the atoms whose positions are listed move: the top's ending groups, and usually the atoms that hold them. The others are held in place, and atoms that a translation of the slab relates share their constants.", "bands": "A band gathers nearby modes with one assignment, and gives their summed intensity and their mean wavenumber, weighted by the intensities of r²SCAN+rVV10's modes. Another method's modes, and those with every moving H replaced by D, are matched by overlap, and left out where that is poor. Modes under 300 cm⁻¹ aren't given, nor the slab's own, nor most that are dark because like groups move out of phase. A band's coupling is the kinetic energy that the held neighbours would have as free masses, as a share of its own. It's stated from 4%, where the band is less sure, and the band is left out from 8%, or from 30% for a ligand's own motion. Some that are given still lie among the slab's own phonons, and would mix with them.", "assignments": "Our code makes the assignments, by each bond's share of the potential energy and the bends' kinetic energies. Shares are rough for bends, and for bonds in a ring or a bridge, so a name with a share under half is unsure too. “On” lists a group's bonded neighbours, and a dash says nothing of a bond's order. A skeletal bend changes the directions of the named atom's bonds to heavy atoms. Its share is scaled down above 1100 cm⁻¹, where such motion is mostly recoil. A group is called hydrogen-bonded if its H points towards a C, N, O or F within 2.2 Å, and weakly so within 2.6 Å. Those limits are 2.3 and 2.9 Å for a heavier chalcogen or halogen, and 1.8 and 2.05 Å for a hydride. A force constant is the Cartesian one between the bond's two atoms, along the bond, and not a valence one.", "intensities": "An intensity is the usual double-harmonic one, per mole of cells, for only the named directions of the field. The normal one is from the slope of the whole cell's dipole, so it includes the slab's screening, and is that for a field in the vacuum. The in-plane one sums both directions, from PBEsol's Born charges by perturbation theory, with no dipole correction. These are rough on so few k-points, and what their sum misses zero by is taken off the slab's own heavy atoms. ", "anharmonicity": "“With anharmonicity” is an estimate for stretches of H, which takes each bond as a Morse oscillator whose exponent is from DFT's forces at ±0.06 Å, with one exponent for all of a carbon's H. It's rough for hydrogen-bonded groups."}, "known_errors": ["Against 27 measured bands of groups on oxides and nitrides, mostly as powders or films, r²SCAN+rVV10's wavenumbers (with anharmonicity for stretches of H, and otherwise harmonic) are a median 1.5% off, or 27 cm⁻¹, with 11 too high. 25 are within 6%, and the worst is 9% off. Of 24 differences of 20 cm⁻¹ or more between like bands, 19 have the right sign, and their median error is 60%. 2 more measured bands couldn't be matched with a calculated one. 1 hadn't finished, and couldn't turn the verdict. That missed our marks, which were a median of 2.5%, nine in ten within 6%, four signs in five, and differences to 50%.", "Intensities weren't checked on surfaces. In 21 measured bands of 8 small gases, r²SCAN+rVV10's are a median 18% off, and lie between 0.7 and 1.6 times the measured ones, which are themselves unsure by 10 to 20%.", "On 10 structures, letting one more shell of atoms move moved the bands above 1200 cm⁻¹ by a median of under 0.1% (at most 0.9%), and moved or split the lower ones by a median 0.7% (at most 7.4%). The former's intensities of over 10 km/mol changed by a median of under 1% (at most 87%).", "On 10 structures, a cutoff of 800 eV with finer grids (or on a metal a finer k-mesh and semicore shells) moved the bands above 1200 cm⁻¹ by a median 0.4% (at most 0.9%), and moved or split the lower ones by a median 0.2% (at most 2.1%). The former's intensities of over 10 km/mol changed by a median 3% (at most 25%).", "Wavenumbers are unscaled, and are for this one structure at rest, with its periodic images moving in phase. Overtones, Fermi resonances, line widths, temperature, other conformers and sites, and coupling to groups that are held are all left out."], "on_this_surface": {"moving_atoms": "Si₁₀H₁₀O₁₀", "modes_given": "35 of 90", "bands": [{"assignment": "O–H stretch of weakly hydrogen-bonded OH on Si", "at": "O101 O102 O103 O104 O105", "modes": 5, "harmonic_per_cm": {"r²SCAN+rVV10": 3628, "rev-vdW-DF2": 3469, "PBEsol": 3411}, "with_anharmonicity_per_cm": 3418, "harmonic_with_D_per_cm": 2644, "normal_intensity_km_per_mol": {"r²SCAN+rVV10": 45, "rev-vdW-DF2": 39, "PBEsol": 32}, "in_plane_intensity_km_per_mol": {"PBEsol": 3600}, "bond_Å": {"r²SCAN+rVV10": 0.971, "rev-vdW-DF2": 0.984, "PBEsol": 0.989}, "force_constant_eV_per_Å2": 45.6, "hydrogen_bond": "2.20 Å from H to O"}, {"assignment": "O–H stretch of hydrogen-bonded OH on Si", "at": "O111 O112 O113 O114 O115", "modes": 5, "harmonic_per_cm": {"r²SCAN+rVV10": 3394, "rev-vdW-DF2": 3235, "PBEsol": 3119}, "range_per_cm": [3394, 3415], "with_anharmonicity_per_cm": 3145, "harmonic_with_D_per_cm": 2476, "normal_intensity_km_per_mol": {"r²SCAN+rVV10": 3.1, "rev-vdW-DF2": 4.2, "PBEsol": 5.0}, "in_plane_intensity_km_per_mol": {"PBEsol": 11000}, "bond_Å": {"r²SCAN+rVV10": 0.981, "rev-vdW-DF2": 0.994, "PBEsol": 1.002}, "force_constant_eV_per_Å2": 40.4, "hydrogen_bond": "1.74 Å from H to O"}, {"assignment": "bend of OH on Si", "at": "O101 O102 O103 O104 O105 O111 O112 O113 O114 O115", "mixed_with": "motion of the slab's own bonds (7%)", "modes": 10, "harmonic_per_cm": {"r²SCAN+rVV10": 1037, "rev-vdW-DF2": 1032, "PBEsol": 1054}, "range_per_cm": [1003, 1055], "harmonic_with_D_per_cm": 796, "normal_intensity_km_per_mol": {"r²SCAN+rVV10": 490, "rev-vdW-DF2": 370, "PBEsol": 330}, "in_plane_intensity_km_per_mol": {"PBEsol": 800}}, {"assignment": "Si–O stretch of OH on Si", "at": "O111 O112 O113 O114 O115", "mixed_with": "motion of the slab's own bonds (13%)", "modes": 5, "harmonic_per_cm": {"r²SCAN+rVV10": 990, "rev-vdW-DF2": 957, "PBEsol": 968}, "range_per_cm": [957, 990], "harmonic_with_D_per_cm": 987, "normal_intensity_km_per_mol": {"r²SCAN+rVV10": 420, "rev-vdW-DF2": 450, "PBEsol": 430}, "in_plane_intensity_km_per_mol": {"PBEsol": 99}, "bond_Å": {"r²SCAN+rVV10": 1.616, "rev-vdW-DF2": 1.63, "PBEsol": 1.626}, "force_constant_eV_per_Å2": 28.1}, {"assignment": "Si–O stretch of OH on Si", "at": "O101 O102 O103 O104 O105", "modes": 5, "harmonic_per_cm": {"r²SCAN+rVV10": 897, "rev-vdW-DF2": 869, "PBEsol": 888}, "range_per_cm": [897, 919], "harmonic_with_D_per_cm": 890, "normal_intensity_km_per_mol": {"r²SCAN+rVV10": 26, "rev-vdW-DF2": 19, "PBEsol": 8.7}, "in_plane_intensity_km_per_mol": {"PBEsol": 1700}, "bond_Å": {"r²SCAN+rVV10": 1.634, "rev-vdW-DF2": 1.647, "PBEsol": 1.645}, "force_constant_eV_per_Å2": 25.0}, {"assignment": "torsion of OH on Si", "at": "O111 O112 O113 O114 O115", "share_percent": 47, "mixed_with": "motion of the slab's own bonds (35%); skeletal bend at Si on four O (11%)", "coupling_percent": 5, "modes": 5, "harmonic_per_cm": {"r²SCAN+rVV10": 790, "rev-vdW-DF2": 791, "PBEsol": 829}, "range_per_cm": [784, 790], "normal_intensity_km_per_mol": {"r²SCAN+rVV10": 11, "rev-vdW-DF2": 14, "PBEsol": 26}, "in_plane_intensity_km_per_mol": {"PBEsol": 370}}], "strongest_left_out_for_their_coupling": ["torsion of OH on Si", "skeletal bend at Si on four O"], "agreement": "rev-vdW-DF2's wavenumbers lie a mean 2.6% below r²SCAN+rVV10's, and it agrees on the order of 5 of 5 pairs of bands 20 to 200 cm⁻¹ apart. PBEsol's wavenumbers lie a mean 1.8% below r²SCAN+rVV10's, and it agrees on the order of 5 of 5 pairs of bands 20 to 200 cm⁻¹ apart.", "positions_Å": "Si66 2.69 2.55 12.27; Si67 15.47 -4.51 12.27; Si68 6.95 0.19 12.27; Si69 -1.57 4.90 12.27; Si70 11.21 -2.16 12.27; Si71 14.25 -1.74 12.42; Si72 5.73 2.96 12.42; Si73 -2.79 7.67 12.42; Si74 9.99 0.61 12.42; Si75 1.47 5.32 12.42; O101 2.13 1.60 13.48; O102 14.91 -5.46 13.48; O103 6.39 -0.76 13.48; O104 -2.13 3.95 13.48; O105 10.65 -3.11 13.48; H106 1.19 1.66 13.73; H107 13.98 -5.40 13.73; H108 5.46 -0.69 13.73; H109 -3.07 4.01 13.73; H110 9.72 -3.05 13.73; O111 14.38 -0.85 13.76; O112 5.86 3.86 13.76; O113 -2.66 8.56 13.76; O114 10.12 1.50 13.76; O115 1.60 6.21 13.76; H116 13.95 0.03 13.76; H117 5.42 4.74 13.76; H118 -3.10 9.44 13.76; H119 9.69 2.38 13.76; H120 1.16 7.09 13.76"}, "run_times": ["r²SCAN+rVV10 relaxation in VASP, after a rough warm-up in PBEsol (120 atoms): 1,335 s on 32 vCPUs (Intel Xeon).", "r²SCAN+rVV10 force constants and dipole derivatives by finite differences in VASP, after a rough warm-up in PBEsol, 3 runs (120 atoms): 1,416 to 2,637 s each on 32 vCPUs (AMD EPYC, Intel Xeon).", "rev-vdW-DF2 relaxation in VASP, after a rough warm-up in PBEsol (120 atoms): 1,662 s on 16 vCPUs (AMD EPYC).", "rev-vdW-DF2 force constants and dipole derivatives by finite differences in VASP, after a rough warm-up in PBEsol, 3 runs (120 atoms): 1,401 to 3,368 s each on 16 vCPUs (AMD EPYC, Intel Xeon).", "PBEsol relaxation in VASP, after a rough warm-up in PBEsol (120 atoms): 701 s on 16 vCPUs (Intel Xeon).", "PBEsol force constants and dipole derivatives by finite differences in VASP, after a rough warm-up in PBEsol, 3 runs (120 atoms): 694 to 990 s each on 16 vCPUs (AMD EPYC).", "PBEsol Born charges by perturbation theory in VASP, after a rough warm-up in PBEsol (120 atoms): 3,248 s on 16 vCPUs (AMD EPYC)."]}